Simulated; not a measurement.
{"formula": "TlY(AsO4)2", "space_group": "I-4m2", "property": "Bader charges", "method": {"name": "r²SCAN, with Bader's analysis of the density", "program": "our DFT code", "known_error": "In our tests on over 100 crystals, our DFT code's and VASP's mean charges of an element differed by 0.01 e in the median, and by about 0.3 e at most, in perchlorates, where our DFT code's match a calculation with all the electrons."}, "notes": ["A Bader charge is not an oxidation state: in a salt it's usually smaller, and in an alloy it also counts how the atoms share the space.", "Our own script averages the atoms' charges, and gives any maximum of the density on a bond between two like atoms of a non-metal or metalloid to those atoms.", "The values leave out spin–orbit coupling.", "The remaining notes are on the crystal's structure and ground state.", "The gap in r²SCAN is typically 20 to 30% too narrow, by our tests."], "values": {"mean_charges_e": {"Tl": 1.84, "Y": 2.34, "As": 2.82, "O": -1.23}, "mean_basin_volumes_Å3": {"Tl": 14.3, "Y": 11.8, "As": 7.8, "O": 14.5}}, "structure": {"cell": {"a": 7.079, "c": 6.281}, "sites": [["Tl", "2a", 0, 0, 0], ["Y", "2c", 0, 0.5, 0.25], ["As", "2b", 0, 0, 0.5], ["As", "2d", 0, 0.5, 0.75], ["O", "8i", 0.1813, 0, 0.675], ["O", "8i", 0.3208, 0, 0.0716]], "relaxed_in": "r²SCAN", "starting_structure": "a calculated one from the Alexandria database"}, "ground_state": {"method": "r²SCAN", "program": "our DFT code", "energy_above_hull_meV_per_atom": 14, "magnetic_order": "none"}, "run_times": {"this_property": ["Our DFT code, r²SCAN single point with Bader charges (12 atoms, 256 k-points): 26 s on 4 vCPUs (Intel Xeon)."]}}